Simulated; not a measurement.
{"formula": "SrSn2Se4", "space_group": "Fdd2", "property": "the gap and the moments in a hybrid functional", "method": {"name": "a hybrid functional, starting from the crystal as relaxed in r²SCAN+rVV10", "program": "dft", "settings": {"hybrid": "r2SCAN0"}, "run_in": "r²SCAN0", "as_run": ["The DFT code calculated the crystal as relaxed in r²SCAN+rVV10, with no atom moved, in r²SCAN0, which has 25% exact exchange at every range, with the rest of exchange and correlation from r²SCAN."], "in_general": "Bands and any moments are made self-consistent in the hybrid from the ground state's magnetic order, with atoms held and without spin–orbit coupling. The less a crystal screens, the more exact exchange it needs. In our tests against 125 nonmagnetic solids' measured gaps, HSE06 was mostly nearer where PBE0 gave under 5 eV, which averaged 0.5 too wide. PBE0 was nearer above. Beyond 6.5 eV both fell short. The DFT code gives the levels and the moments, and our own scripts find the band edges among them."}, "notes": ["The DFT code calculated the crystal as relaxed in r²SCAN+rVV10, with no atom moved, in r²SCAN0, which has 25% exact exchange at every range, with the rest of exchange and correlation from r²SCAN."], "structure": {"cell": {"a": 21.085, "b": 21.079, "c": 15.098}, "sites": [["Sr", "8a", 0, 0, 0], ["Sr", "8a", 0, 0, 0.4777], ["Sr", "16b", 0.0031, 0.2465, 0.9911], ["Sn", "16b", 0.0575, 0.1259, 0.1938], ["Sn", "16b", 0.0856, 0.3764, 0.2714], ["Sn", "16b", 0.1064, 0.3744, 0.7759], ["Sn", "16b", 0.1126, 0.1247, 0.7525], ["Se", "16b", 0.0376, 0.3744, 0.5915], ["Se", "16b", 0.0249, 0.1221, 0.8676], ["Se", "16b", 0.0147, 0.1274, 0.3503], ["Se", "16b", 0.0299, 0.3763, 0.0771], ["Se", "16b", 0.1099, 0.2228, 0.6539], ["Se", "16b", 0.1101, 0.028, 0.6511], ["Se", "16b", 0.1191, 0.2224, 0.1422], ["Se", "16b", 0.1191, 0.0288, 0.1432]], "relaxed_in": "r²SCAN+rVV10", "starting_structure": "a measured one from the Crystallography Open Database"}, "values": {"band_gap_by_r²SCAN0_in_eV": 2.67}, "notes_on_the_results": {"notes": ["Band gap (r²SCAN0): 2.67 eV, indirect, from a point near k = (0.28, 0, 0.32) to a point near k = (0, 0, 0.39). At their nearest, the two edges' k-points lie 0.09 Å⁻¹ apart. The least direct gap is 2.70 eV, at a point near k = (0, 0, 0.33). r²SCAN+rVV10's own gap is 1.50 eV, and its least direct gap is 1.53 eV. Here k is in the reciprocal axes of the conventional cell."]}, "run_times": {"this_calculation": ["r²SCAN0 single point with band energies (56 atoms, 4 k-points, bands at 3 k-points): 5.0 min on 32 vCPUs (AMD EPYC)."]}}